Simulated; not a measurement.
{"formula": "Mg3Cu7Zn2", "space_group": "R-3m", "property": "electric field gradients and quadrupole couplings", "method": {"name": "r²SCAN", "program": "dft", "known_error": "In our tests on 74 crystals, 83 quadrupole couplings of various elements lay typically 10% from the measured ones, and within 25% four times in five, though small ones can be far off."}, "notes": ["The gradients are for atoms at rest. Vzz is the tensor's principal value of largest size. A coupling is the size of eQVzz/h, for the isotope's tabulated quadrupole moment Q (Stone, IAEA, INDC(NDS)-0833, 2021). A site's number counts its element's sites in the structure's order."], "caution": "Some of these results are doubtful; see the notes after them.", "values": {"sites": {"Mg1": {"Vzz_1e21_V_per_m2": 0.87, "asymmetry": 0.0, "isotope": "25Mg", "quadrupole_coupling_size_MHz": 4.17, "highest_NQR_line_MHz": 1.25}, "Mg2": {"Vzz_1e21_V_per_m2": 0.17, "asymmetry": 0.0, "isotope": "25Mg", "quadrupole_coupling_size_MHz": 0.835, "highest_NQR_line_MHz": 0.251}, "Cu1": {"Vzz_1e21_V_per_m2": -4.97, "asymmetry": 0.0, "Vzz_axis": "along c", "isotope": "63Cu", "quadrupole_coupling_size_MHz": 26.4, "highest_NQR_line_MHz": 13.2}, "Cu2": {"Vzz_1e21_V_per_m2": -5.2, "asymmetry": 0.13, "Vzz_axis": "at 44° to its shortest bond (to Cu)", "isotope": "63Cu", "quadrupole_coupling_size_MHz": 27.7, "highest_NQR_line_MHz": 13.9}, "Zn": {"Vzz_1e21_V_per_m2": -5.72, "asymmetry": 0.0, "isotope": "67Zn", "quadrupole_coupling_size_MHz": 16.9, "highest_NQR_line_MHz": 5.06}}}, "structure": {"cell": {"a": 4.954, "c": 23.995}, "sites": [["Mg", "3a", 0, 0, 0], ["Mg", "6c", 0, 0, 0.1431], ["Cu", "3b", 0, 0, 0.5], ["Cu", "18h", 0.1653, 0.8347, 0.2484], ["Zn", "6c", 0, 0, 0.3332]], "relaxed_in": "r²SCAN", "starting_structure": "a calculated one from the Alexandria database"}, "ground_state": {"method": "r²SCAN", "program": "dft", "energy_above_hull_meV_per_atom": 40, "magnetic_order": "none"}, "notes_on_the_results": {"notes": ["At Cu2, a coarser mesh of k-points changes the gradient by 5%.", "By Löwdin's projections, Cu1's d orbitals hold 9.82 electrons, and dxy + dx²−y² − (dxz + dyz)/2 − dz² is +0.02, with z along the axis of Vzz; Cu2's d orbitals hold 9.82 electrons, and dxy + dx²−y² − (dxz + dyz)/2 − dz² is +0.02, with z along the axis of Vzz. These counts move charge from anions to cations, so they compare only between sites with like neighbours, and to about 0.03 electron. A positive imbalance makes Vzz more positive, but uneven p orbitals, which aren't counted, often outweigh it.", "At Mg1, Mg2 and Zn, a coarser mesh of k-points may change the gradient by up to a quarter, or by 0.04 × 10²¹ V/m² where it is small."]}, "run_times": {"this_property": ["r²SCAN single point with electric field gradients (12 atoms, 1,323 k-points): 19 s on 16 vCPUs (Intel Xeon).", "r²SCAN single point with electric field gradients (12 atoms, 500 k-points): 49 s on 4 vCPUs (Intel Xeon).", "r²SCAN single point (12 atoms, 500 k-points): 66 s on 4 vCPUs (Intel Xeon).", "Together these used 13 vCPU-minutes."]}}